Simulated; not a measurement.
{"property": "hyperfine couplings of a paramagnetic defect, as ESR and ENDOR would see them", "host": "Hf₀.₅Zr₀.₅O₂ in hafnia's polar orthorhombic form, with Hf and Zr in alternate (001) planes", "formula": "HfZrO4", "defect": "F on a site of O next to N on a site of O", "symbol": "F_O–N_O", "charge": 1, "spin_S": "1/2", "lies_on": "site 1 of O's 4 kinds (1 Hf and 2 Zr at a mean 2.11 Å in the crystal) and site 2 of O's 4 kinds (2 Hf and 1 Zr at a mean 2.11 Å in the crystal)", "method": "Every coupling is calculated by DFT, and not measured, in the plane-wave PAW program VASP 6.6.1 (a patched build), with the tensors as in Szász, Hornos, Marsman and Gali (Phys. Rev. B 88, 075202). Each is under its method's name: the screened hybrid HSE06; DD-PBE0, an unscreened hybrid with a share of 1/ε∞ = 0.205 of exact exchange (with ε∞ from r²SCAN in our DFT code); the meta-GGA r²SCAN; or the GGA PBEsol. With less exact exchange a trapped carrier tends to spread further. The cell has 144 sites, on r²SCAN's lattice from our DFT code, with the Γ point alone, a cutoff of 400 eV and the PAW files F, Hf_sv, N, O and Zr_sv_GW. The starting structure and the spin came from an earlier search over sites, shapes and spins, in r²SCAN and HSE06 in our DFT code. HSE06 relaxed it at that spin, aiming at forces under 0.05 eV/Å. Each method was then made self-consistent at that one structure and spin, from HSE06's orbitals. The contact term includes VASP's perturbative term for the core's polarisation at F, N and O, which VASP finds with a GGA's potential in every method. It leaves out the frozen core's polarisation at Hf and Zr. No quadrupole coupling is given for Hf, as the field gradient there depends too much on the PAW file or on spin–orbit coupling. The calculation is scalar-relativistic, with no spin–orbit coupling, and so has no g shift and no orbital term. It has no vibrations either. Nuclear spins, moments and abundances are from EasySpin's table, after Stone (IAEA INDC(NDS)-0658 and 0650).", "lab_check": "For nuclei other than transition-metal guests' own, the method passed its check against 73 measured couplings of 45 centres: HSE06's median error in a coupling's size was 7%, with 65 within 30%. DD-PBE0's was 7%, r²SCAN's 10% and PBEsol's 19%. HSE06's median error in 16 measured quadrupole couplings' sizes was 8%, and 58 of 71 centres had the point group of their source's model. Signs weren't checked, and many of the measured values were read from abstracts or from others' tables. Another 8 measured centres have no finished calculation.", "known_error": "In tests in HSE06 on a few centres, the largest coupling of the atom with the most spin changed by up to 7% in a cell twice as large (5 centres, in SiC, AlN, Si₃N₄ and HfO₂), by up to 3% with a higher cutoff and finer grids (9 centres), and by under 1% when relaxed further (10). In the first two of those tests, weaker couplings changed by up to 11% and 6%. All of those were at the Γ point. For five more centres in smaller cells of InGaZnO₄, In₂O₃ and ZnO, three of them at a mean-value point, the higher cutoff and finer grids changed none by over 4%. In narrower gaps the spin reaches further, and the errors are larger: for Se⁺ in Si, in PBEsol, 512 sites on a mesh changed the nearest Si's coupling by about 20%, and a weaker one by over a factor of two. Each PAW file was tested on a few small radicals or free ions, against all-electron X2C in PySCF in the same functional, with the coupling's operator by our own code. Each isotope below has VASP's error in a for the worst test with s-like spin, and for the worst with pure p or d spin, whose a comes from polarisation alone, where there was such a test. Those errors are percentages of the all-electron HSE06 value, and a positive one lies on the side away from zero. With p or d spin, much of r²SCAN's and PBEsol's difference from HSE06 in a is this error in the core's treatment, so b and the atoms' spins compare the functionals more fairly. The field gradients weren't tested in that way. Quadrupole couplings of B, Zn, Ga, Ge and In may be somewhat off. Searching 61 defects again, with three times the random moves, found a lower state at 7 of their 183 stable charges (4%).", "definitions": "Couplings are for H = S·A·I, with the state's whole spin S, and include the sign of the isotope's magnetic moment. The isotropic part a is the contact term. The axial part b is half of the dipolar principal value of largest size, so an axial tensor has a + 2b along its axis and a − b across it. At g = 2, 28.0 MHz splits a line by 1 mT. Vzz is the electric field gradient's principal value of largest size, and η is |Vxx − Vyy|/|Vzz|. In the methods other than HSE06, b and Vzz are from the principal values whose axes lie nearest to HSE06's. An atom's spin is the net spin, in electrons, of all the space that is nearer to it than to any other atom, so a vacancy's is shared among its neighbours. The parts by angular momentum are those within its PAW sphere, which misses much of a diffuse orbital and can take in some of a neighbour's. Places are in Å from the defect's middle. They and the axes are in the Cartesian frame of the primitive cell below. A small v is a vacancy.", "notes": ["In the search this charge was never the lowest, at any Fermi level in the gap, so it would be seen only out of equilibrium, as after light or irradiation.", "A small a of Zr is rough, and wasn't used in finding the point group. The couplings were calculated with VASP's fine grid doubled. "], "structure_in_HSE06": {"in_words": "One F lies on a 3-fold site of O, with 2 Zr at 2.14 to 2.29 Å, 1 Hf at 2.31 Å and 4 O at 2.48 to 2.75 Å. One N lies on a 3-fold site of O, with 2 Hf at 2.11 to 2.17 Å, 1 Zr at 2.22 Å and 2 O at 2.60 to 2.63 Å. Those two atoms are 2.85 Å apart.", "atoms_as_element_x_y_z_spin": ["F -0.61 -0.01 1.29 0.00", "N 0.61 0.01 -1.29 0.84", "Hf 1.57 1.75 -0.57 0.00", "Zr -1.48 1.81 2.01 0.00", "Hf -1.13 -1.12 -0.68 -0.01", "Zr 1.22 -1.01 -3.17 -0.01", "Zr 1.30 -1.04 1.99 0.00", "O 0.18 -2.28 0.66 0.01", "O -0.05 -2.43 -1.87 0.01", "O -3.15 0.69 1.22 0.00", "O -1.94 0.64 -1.30 0.05", "O 2.03 0.67 1.22 0.01", "O 0.63 0.02 3.73 0.00", "O 3.28 0.69 -1.30 0.02", "O -2.45 -2.01 0.69 0.00", "O -0.02 2.67 -1.83 0.02", "O -0.55 -0.02 -3.86 0.02", "O 0.14 2.66 0.71 0.00", "O 2.57 -1.98 -1.84 0.02", "O -1.99 0.67 3.75 0.00"]}, "spin_on_all_atoms_by_element": {"HSE06": {"F": 0.0, "Hf": -0.01, "N": 0.84, "O": 0.17, "Zr": -0.01}, "DD-PBE0": {"F": 0.0, "Hf": -0.01, "N": 0.83, "O": 0.18, "Zr": -0.01}, "r²SCAN": {"F": 0.0, "Hf": -0.01, "N": 0.83, "O": 0.2, "Zr": -0.01}, "PBEsol": {"F": 0.0, "Hf": 0.0, "N": 0.76, "O": 0.25, "Zr": 0.0}}, "isotopes": {"¹⁴N": {"I": "1", "γ/2π_MHz/T": 3.078, "Q_barn": 0.02044, "natural_abundance_percent": 99.632, "tests_on_radicals": {"with s-like spin": {"all_electron_a_in_HSE06_MHz": 127, "VASP's_error_percent": {"HSE06": 2, "r²SCAN": 13, "PBEsol": 5}}, "with pure p spin": {"all_electron_a_in_HSE06_MHz": 26.2, "VASP's_error_percent": {"HSE06": 6, "r²SCAN": 67, "PBEsol": 22}}, "VASP's_error_in_b_in_HSE06_percent": 3}}, "¹⁹F": {"I": "1/2", "γ/2π_MHz/T": 40.078, "natural_abundance_percent": 100.0, "tests_on_radicals": {"with s-like spin": {"all_electron_a_in_HSE06_MHz": 999, "VASP's_error_percent": {"HSE06": -1, "r²SCAN": 7, "PBEsol": 0}}, "with pure p spin": {"all_electron_a_in_HSE06_MHz": 153, "VASP's_error_percent": {"HSE06": 32, "r²SCAN": 205, "PBEsol": 59}}, "VASP's_error_in_b_in_HSE06_percent": 1}}, "¹⁷O": {"I": "5/2", "γ/2π_MHz/T": -5.774, "Q_barn": -0.0256, "natural_abundance_percent": 0.038, "tests_on_radicals": {"with s-like spin": {"all_electron_a_in_HSE06_MHz": -275, "VASP's_error_percent": {"HSE06": 3, "r²SCAN": 15, "PBEsol": 6}}, "with pure p spin": {"all_electron_a_in_HSE06_MHz": -58.8, "VASP's_error_percent": {"HSE06": 5, "r²SCAN": 69, "PBEsol": 19}}, "VASP's_error_in_b_in_HSE06_percent": 2}}, "¹⁷⁷Hf": {"I": "7/2", "γ/2π_MHz/T": 1.728, "Q_barn": 3.37, "natural_abundance_percent": 18.6, "tests_on_radicals": {"with pure d spin": "none", "with s-like spin": {"all_electron_a_in_HSE06_MHz": 511, "VASP's_error_percent": {"HSE06": 10, "r²SCAN": 10, "PBEsol": 12}}, "VASP's_error_in_b_in_HSE06_percent": -7}}, "⁹¹Zr": {"I": "5/2", "γ/2π_MHz/T": -3.975, "Q_barn": -0.176, "natural_abundance_percent": 11.22, "tests_on_radicals": {"with pure d spin": {"all_electron_a_in_HSE06_MHz": 241, "VASP's_error_percent": {"HSE06": 16, "r²SCAN": 58}}, "with s-like spin": {"all_electron_a_in_HSE06_MHz": -255, "VASP's_error_percent": {"HSE06": -12, "r²SCAN": -9, "PBEsol": -10}}, "VASP's_error_in_b_in_HSE06_percent": 0}}}, "about_the_shells": "No symmetry was imposed on the runs. The approximate point group has those of the crystal's operations that keep the nearby atoms within 0.07 Å (0.2 Å in a flexible network, if its bonds match), and the main spins and their couplings within 15%, in HSE06 or on a mesh if one was run. Spins and tensors are averaged over it, since the supercell and its k-point often have less symmetry than the defect. Where they split like nuclei by more than that, the group found is too low. A shell is the nuclei of one element that lie about as far from the defect's middle and whose principal values match within about 5% of the largest, by symmetry or by chance. Its values are their mean, and its place, neighbours and axis are those of one of them. Only the defect's own atoms, those with the most spin and the most strongly coupled are given, and none that lies nearly as close to the defect's image in the next cell. The values are for one frozen structure, whose spin can be gathered on fewer atoms than ESR finds. A real centre that hops or tunnels between like distortions shows their average, and one on another of the host's sites may differ.", "approximate_point_group": "C1", "shells": [{"nucleus": "¹⁴N", "count": 1, "role": "the defect's own and the one with the most spin in HSE06", "place_Å": "0.61 0.01 -1.29", "neighbours": "2 Hf at 2.11 to 2.17 Å and 1 Zr at 2.22 Å", "spin_on_each_atom": {"HSE06": 0.845, "DD-PBE0": 0.835, "r²SCAN": 0.827, "PBEsol": 0.76}, "spin_in_its_sphere_in_HSE06": {"s": 0.017, "p": 0.525}, "isotropic_a_MHz": {"HSE06": 19.4, "DD-PBE0": 18.2, "r²SCAN": 43.7, "PBEsol": 15.5}, "core's_part_of_a_in_HSE06_MHz": -37.8, "axial_b_MHz": {"HSE06": 37.2, "DD-PBE0": 36.9, "r²SCAN": 37.2, "PBEsol": 33.4}, "principal_values_in_HSE06_MHz": [93.7, -18.2, -17.3], "axis_of_b_in_HSE06": "0.71 -0.60 0.36", "quadrupole_coupling_eQVzz/h_MHz": {"HSE06": 5.9, "DD-PBE0": 5.88, "r²SCAN": 5.76, "PBEsol": 5.46}, "η_in_HSE06": 0.17}, {"nucleus": "¹⁹F", "count": 1, "role": "the defect's own", "place_Å": "-0.61 -0.01 1.29", "from_the_nearest_atom_with_the_most_spin_Å": 2.85, "neighbours": "2 Zr at 2.14 to 2.29 Å and 1 Hf at 2.31 Å", "spin_on_each_atom": {"HSE06": -0.002, "DD-PBE0": -0.002, "r²SCAN": -0.002, "PBEsol": -0.002}, "isotropic_a_MHz": {"HSE06": -7.46, "DD-PBE0": -7.31, "r²SCAN": -9.1, "PBEsol": -7.45}, "core's_part_of_a_in_HSE06_MHz": 0.52, "axial_b_MHz": {"HSE06": 1.89, "DD-PBE0": 1.88, "r²SCAN": 1.6, "PBEsol": 1.73}, "principal_values_in_HSE06_MHz": [-9.93, -8.78, -3.67], "axis_of_b_in_HSE06": "-0.37 0.17 0.91"}, {"nucleus": "¹⁷O", "count": 1, "place_Å": "-1.94 0.64 -1.30", "from_the_nearest_atom_with_the_most_spin_Å": 2.63, "neighbours": "2 Hf at 2.04 to 2.17 Å and 1 Zr at 2.16 Å", "spin_on_each_atom": {"HSE06": 0.047, "DD-PBE0": 0.049, "r²SCAN": 0.052, "PBEsol": 0.066}, "spin_in_its_sphere_in_HSE06": {"s": 0.002, "p": 0.04}, "isotropic_a_MHz": {"HSE06": -17.1, "DD-PBE0": -16.6, "r²SCAN": -19.6, "PBEsol": -14.2}, "core's_part_of_a_in_HSE06_MHz": 6.54, "axial_b_MHz": {"HSE06": -8.08, "DD-PBE0": -8.37, "r²SCAN": -9.01, "PBEsol": -10.5}, "principal_values_in_HSE06_MHz": [-33.3, -9.04, -9.01], "axis_of_b_in_HSE06": "1.00 0.01 -0.03", "quadrupole_coupling_eQVzz/h_MHz": {"HSE06": 1.76, "DD-PBE0": 1.71, "r²SCAN": 1.6, "PBEsol": 1.5}, "η_in_HSE06": 0.29}, {"nucleus": "¹⁷⁷Hf", "count": 1, "place_Å": "1.57 1.75 -0.57", "from_the_nearest_atom_with_the_most_spin_Å": 2.11, "neighbours": "1 N at 2.11 Å and 6 O at 2.12 to 2.23 Å", "spin_on_each_atom": {"HSE06": -0.003, "DD-PBE0": -0.002, "r²SCAN": -0.005, "PBEsol": -0.001}, "spin_in_its_sphere_in_HSE06": {"s": -0.001, "p": -0.001, "d": -0.005}, "isotropic_a_MHz": {"HSE06": -25.2, "DD-PBE0": -24.4, "r²SCAN": -28.6, "PBEsol": -20.8}, "axial_b_MHz": {"HSE06": 0.66, "DD-PBE0": 0.65, "r²SCAN": 0.62, "PBEsol": 0.48}, "principal_values_in_HSE06_MHz": [-26.3, -25.5, -23.9], "axis_of_b_in_HSE06": "0.71 -0.45 0.54"}, {"nucleus": "¹⁷O", "count": 1, "place_Å": "-0.02 2.67 -1.83", "from_the_nearest_atom_with_the_most_spin_Å": 2.79, "neighbours": "2 Hf at 2.14 to 2.23 Å and 2 Zr at 2.14 to 2.26 Å", "spin_on_each_atom": {"HSE06": 0.025, "DD-PBE0": 0.025, "r²SCAN": 0.026, "PBEsol": 0.03}, "spin_in_its_sphere_in_HSE06": {"s": 0.001, "p": 0.019}, "isotropic_a_MHz": {"HSE06": -10.7, "DD-PBE0": -10.3, "r²SCAN": -11.9, "PBEsol": -8.51}, "core's_part_of_a_in_HSE06_MHz": 3.13, "axial_b_MHz": {"HSE06": -4.18, "DD-PBE0": -4.26, "r²SCAN": -4.53, "PBEsol": -4.72}, "principal_values_in_HSE06_MHz": [-19.0, -6.51, -6.44], "axis_of_b_in_HSE06": "-0.18 0.98 -0.07", "quadrupole_coupling_eQVzz/h_MHz": {"HSE06": -1.56, "DD-PBE0": -1.56, "r²SCAN": -1.61, "PBEsol": -1.56}, "η_in_HSE06": 0.3}, {"nucleus": "¹⁷⁷Hf", "count": 1, "place_Å": "-1.13 -1.12 -0.68", "from_the_nearest_atom_with_the_most_spin_Å": 2.17, "neighbours": "5 O at 2.04 to 2.20 Å, 1 N at 2.17 Å and 1 F at 2.31 Å", "spin_on_each_atom": {"HSE06": -0.007, "DD-PBE0": -0.007, "r²SCAN": -0.009, "PBEsol": -0.006}, "spin_in_its_sphere_in_HSE06": {"s": -0.001, "d": -0.01}, "isotropic_a_MHz": {"HSE06": -17.5, "DD-PBE0": -16.8, "r²SCAN": -19.5, "PBEsol": -14.0}, "axial_b_MHz": {"HSE06": -0.74, "DD-PBE0": -0.72, "r²SCAN": -0.79, "PBEsol": -0.58}, "principal_values_in_HSE06_MHz": [-18.9, -17.2, -16.2], "axis_of_b_in_HSE06": "0.88 0.45 0.11"}, {"nucleus": "¹⁷O", "count": 1, "place_Å": "-0.55 -0.02 -3.86", "from_the_nearest_atom_with_the_most_spin_Å": 2.82, "neighbours": "2 Zr at 2.03 to 2.14 Å and 1 Hf at 2.14 Å", "spin_on_each_atom": {"HSE06": 0.022, "DD-PBE0": 0.023, "r²SCAN": 0.024, "PBEsol": 0.029}, "spin_in_its_sphere_in_HSE06": {"s": 0.001, "p": 0.019}, "isotropic_a_MHz": {"HSE06": -9.31, "DD-PBE0": -9.11, "r²SCAN": -10.4, "PBEsol": -8.43}, "core's_part_of_a_in_HSE06_MHz": 3.1, "axial_b_MHz": {"HSE06": -4.02, "DD-PBE0": -4.12, "r²SCAN": -4.32, "PBEsol": -4.72}, "principal_values_in_HSE06_MHz": [-17.4, -5.34, -5.24], "axis_of_b_in_HSE06": "0.33 -0.02 0.94", "quadrupole_coupling_eQVzz/h_MHz": {"HSE06": 1.77, "DD-PBE0": 1.73, "r²SCAN": 1.64, "PBEsol": 1.56}, "η_in_HSE06": 0.89}, {"nucleus": "⁹¹Zr", "count": 1, "place_Å": "1.22 -1.01 -3.17", "from_the_nearest_atom_with_the_most_spin_Å": 2.22, "neighbours": "6 O at 2.03 to 2.30 Å and 1 N at 2.22 Å", "spin_on_each_atom": {"HSE06": -0.007, "DD-PBE0": -0.006, "r²SCAN": -0.008, "PBEsol": -0.005}, "spin_in_its_sphere_in_HSE06": {"s": -0.003, "d": -0.007, "f": 0.001}, "isotropic_a_MHz": {"HSE06": 10.1, "DD-PBE0": 9.63, "r²SCAN": 11.1, "PBEsol": 7.93}, "axial_b_MHz": {"HSE06": -0.6, "DD-PBE0": -0.61, "r²SCAN": -0.62, "PBEsol": -0.63}, "principal_values_in_HSE06_MHz": [11.1, 10.4, 8.94], "axis_of_b_in_HSE06": "0.22 0.09 0.97", "quadrupole_coupling_eQVzz/h_MHz": {"HSE06": 16.6, "DD-PBE0": 16.5, "r²SCAN": 16.5, "PBEsol": 15.8}, "η_in_HSE06": 0.94}], "agreement_between_methods": {"about": "Each is against HSE06. The overlap is 1 − Σ|s − s′|/Σ(|s| + |s′|) over all atoms, and is 1 where their spins are the same. The counts and the mean are over the shells above that have a principal value of 5 MHz or more in HSE06, and the mean is of the changes' sizes, in the principal value whose axis lies nearest to that of HSE06's largest. DD-PBE0 has nearly HSE06's share of exact exchange in this host, so their agreement is little test.", "DD-PBE0": {"overlap_of_the_atoms'_spins": 0.99, "shells_with_the_same_sign_of_a": "8 of 8", "same_strongest_shell": true, "mean_change_in_the_largest_principal_value_percent": 2}, "r²SCAN": {"overlap_of_the_atoms'_spins": 0.98, "shells_with_the_same_sign_of_a": "8 of 8", "same_strongest_shell": true, "mean_change_in_the_largest_principal_value_percent": 13}, "PBEsol": {"overlap_of_the_atoms'_spins": 0.92, "shells_with_the_same_sign_of_a": "8 of 8", "same_strongest_shell": true, "mean_change_in_the_largest_principal_value_percent": 11}}, "host_crystal": {"space_group": "Pc", "primitive_cell_Å": ["0.0000 5.0511 0.0000", "-0.0077 0.0000 5.0781", "5.2654 0.0000 -0.0080"], "supercell_matrix": [[-2, 1, -1], [1, -2, -1], [-1, -2, 1]], "nearest_image_Å": 12.5}, "run_times": ["a rough start in PBEsol or PBEsol+U, an HSE06 relaxation, and the couplings in HSE06 and then in the three other methods, in VASP (144 atoms): 12,498 s on 16 vCPUs (AMD EPYC)."]}